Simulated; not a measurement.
{"formula": "MoSi2", "space_group": "I4/mmm", "property": "phonon-limited electrical resistivity", "method": {"name": "Harmonic phonons and their coupling to the electrons by linear response in r²SCAN, without spin–orbit coupling, and then the Boltzmann equation, whose result our own script scales to the converged plasma energy", "program": "dft", "known_error": "In our tests it gave 0.35 to 1.6 times the measured resistivities of 37 compounds, and typically 0.85 times."}, "notes": ["The mesh of phonons stands for a supercell 12 Å wide. The electrons' smearing of 0.4 eV, with which the phonons were calculated, can hide a weak charge-density wave.", "The resistivity that is given without an axis is the inverse of the conductivity's mean over directions, the mean free path is a mean too, and the plasma energy a root mean square.", "In our tests on 20 superconductors, λ in r²SCAN was typically 1.5 times the value inferred from experiment."], "values": {"resistivity_300K_microohm_cm": 15, "resistivity_by_axis_300K_microohm_cm": {"a": 17, "c": 12}, "resistivity_rise_300K_percent_per_K": 0.43, "resistivity_77K_microohm_cm": 1.0, "resistivity_of_8nm_wire_along_best_of_three_axes_300K_microohm_cm": 27, "current_weighted_mean_free_path_300K_nm": 42, "drude_lifetime_300K_fs": 63, "electronic_thermal_conductivity_by_wiedemann_franz_300K_W_per_m_K": 50, "plasma_energy_eV": 2.3, "root_mean_square_fermi_speed_1e6_m_per_s": 0.63, "states_of_both_spins_at_fermi_level_per_eV_per_atom": 0.07, "electron_phonon_coupling_lambda": 0.08, "transport_electron_phonon_coupling": 0.08, "phonon_energy_below_which_half_of_the_transport_coupling_lies_meV": 35}, "measured": ["Measured: resistivity 21.5 μΩ cm (C11b, 298 K).", "Measured: resistivity 21.5 μΩ cm (tetragonal, 295 K).", "Measured: resistivity 12.6 μΩ cm (tetragonal, MoSi2 type, single crystal, along c, 298 K).", "Measured: resistivity 22 μΩ cm (293 K).", "Measured: resistivity 21 μΩ cm (tetragonal).", "Measured: resistivity 22 μΩ cm (ceramic, 293 K, 0-10% porosity)."], "structure": {"cell": {"a": 3.202, "c": 7.819}, "sites": [["Mo", "2a", 0, 0, 0], ["Si", "4e", 0, 0, 0.3353]], "relaxed_in": "r²SCAN", "starting_structure": "a measured one from the Crystallography Open Database"}, "ground_state": {"method": "r²SCAN", "program": "dft", "energy_above_hull_meV_per_atom": 0, "magnetic_order": "none"}, "notes_on_the_results": {"notes": ["In μΩ cm, the resistivity is 1207 times the transport coupling, λ_tr, over the square of the plasma energy in eV, times 0.85 for how fully 300 K excites the phonons, and times 0.98 for the rest: the current favours the states that scatter least, and the bands change within kT of the Fermi level. The rise with temperature and the value at 77 K are by Ziman's formula, which at 77 K lay 10 to 80% above the full Boltzmann equation in our tests.", "The wire is a square one along c, the best of three directions at right angles, whose walls scatter every electron diffusely.", "The mean free path isn't scaled to the converged plasma energy, and its convergence with the mesh for the Fermi surface wasn't checked. With an eighth of the points on the mesh for the Fermi surface, the resistivity comes out within 1%, and the wire's differs by 17%. The full mesh's density of states is within 3% of the converged one. The phonons' own mesh wasn't refined. The phonons were calculated directly at only some of the wavevectors that would double the primitive cell, so an instability there could be missed. They are only interpolated at q = (0.5, 0, 0.5) in the reciprocal axes of the cell that is given."]}, "run_times": {"this_property": ["r²SCAN single point (3 atoms, 200 k-points): 1 s on 4 vCPUs (AMD EPYC).", "r²SCAN relaxation (3 atoms, 972 k-points, 4 steps): 4 s on 4 vCPUs (AMD EPYC).", "r²SCAN relaxation (3 atoms, 5,400 k-points, 4 steps): 5 s on 16 vCPUs (AMD EPYC).", "r²SCAN DFPT electron–phonon coupling with its ground state, Boltzmann resistivity and Eliashberg equations (3 atoms, 864 k-points, 32-point q-mesh, 16,384-point fine k- and q-mesh): 6.9 min on 16 vCPUs (AMD EPYC).", "Together these used 1.9 vCPU-hours."]}}